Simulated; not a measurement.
{"material": "Fm-3m Ir₂P(100) on I4/mmm HfH₂(101)", "family": "joints between two conductors", "design": {"substrate": "HfH2", "film": "Ir2P", "fit": 1}, "method": "One abrupt interface between two stoichiometric slabs in vacuum, at 0 K, with the film strained to the substrate. Indices are on the axes of each space group's standard setting. Each crystal was relaxed beforehand in r²SCAN+rVV10 in VASP. The learned potential PET-MAD ranked its faces and endings, and with D3 chose the arrangement, and but for magnetic metals and some other magnets set the film's thinning and inner displacements and each slab's far face, which DFT holds as they are. r²SCAN+rVV10 in our DFT code (PAW, 480 eV, dipole correction) relaxed up to 6 Å on each side of the interface, and the same atoms of each slab alone, for up to three pairs of endings. The values are those of the pair with the highest work of separation less the cost of its two cuts, which is the potential's less what the bare slabs gain in DFT. That pair's bare film is then compared, by its shape, with a table, made once beforehand, of the substrates that this library's calculations relaxed for the same cut of its face. Here the most like of them lies clearly above the lowest in a cell that tiles this one, of those with no more paired anions. So the film is also started from that lowest slab, strained to fit, and relaxed and run in the same way as the search's. It ends 0.22 J/m² lower, so the work of separation, the film's bare levels and the contact potential are that film's.", "check_against_measurements": {"summary": "The works were compared with published values for 30 pairs. The 6 pairs of solid elements, whose values rest on estimated surface energies, were 0.27 J/m² off (root mean square), but the 24 of a metal on a carbide, nitride or boride, mostly measured as liquid drops and then raised by 28% (the median by which the solid metals' calculated surface energies exceed their liquids' measured surface tensions), were 1.3 J/m² too high on average, and their differences hardly beat predicting none (1.15 against 1.26 J/m²). The work functions of 41 faces, nearly all of elements, were 0.31 eV off, and 0.11 eV too low on average. Works between other compounds, and the distance, are unchecked. About a fifth of the library was added after this comparison: most of its magnets, ordered alloys and semimetals, every crystal of over 24 atoms, and those with Pr, Nd or a noble gas.", "properties": {"work of separation": {"bar": "missed, with an error in a change of 1.18 J/m², against a bar of 0.45 and 1.44 for predicting no change", "least_change_taken_as_resolved": "1.45 J/m²"}, "contact potential": {"bar": "missed, with an error in a change of 0.41 eV, against a bar of 0.30 and 0.82 for predicting no change", "least_change_taken_as_resolved": "0.45 eV"}}}, "warnings": ["Nothing tests how far the two crystals would react in time, or whether this interface could be grown. Other faces, endings or oxygen contents can give very different values."], "caution": "Some of these results are doubtful; see the notes after them.", "substrate": {"formula": "HfH2", "space_group": "I4/mmm", "lattice_lengths_A": [3.45, 3.45, 4.309], "face": "(101)", "cells_in_the_ending": 1, "outer_planes_before_relaxing": "H, Hf at 0.7 Å, H at 1.3 Å, H at 2.7 Å", "on_the_relaxed_bare_face": "each element's outermost atom lies at a depth of 0.0 Å for H and 0.9 Å for Hf", "bare_work_function_eV": 3.8}, "film": {"formula": "Ir2P", "space_group": "Fm-3m", "lattice_lengths_A": [5.531, 5.531, 5.531], "face": "(100)", "cells_in_the_ending": 1, "outer_planes_before_relaxing": "Ir₂, P at 1.4 Å, Ir₂ at 2.8 Å", "on_the_relaxed_bare_face": "each element's outermost atom lies at a depth of 0.0 Å for Ir and 1.2 Å for P", "note": "The lattice lengths are the unstrained crystal's, and the bare levels the strained film's.", "bare_work_function_eV": null}, "fit": "3 cells of Ir₂P(100) on 5 of HfH₂(101), with [001] along [10-1], in 47.6 Å² and 105 atoms; the film is strained by +4.0% and −0.2% in the plane and −0.4% along its normal", "values": {"work_of_separation_J_per_m2": 4.62, "shortest_distance_across_A": 1.73, "contact_potential_eV": null}, "standard_errors": {}, "definitions": {"work_of_separation_J_per_m2": "The energy to part the interface into two relaxed slabs, with the film still strained.", "shortest_distance_across_A": "The shortest distance between an atom of the substrate and one of the film.", "contact_potential_eV": "The film's work function less the substrate's, on the bare faces that join."}, "search": ["the learned potential PET-MAD, with D3's dispersion, relaxed 32 placings of 2 pairs of endings, and has a work of separation of 4.88 J/m² for this one, against its own bare slabs", "HfH₂ ends, before relaxing and in one cell of its face, in H, Hf at 0.7 Å, H at 1.3 Å, H at 2.7 Å", "Ir₂P ends, before relaxing and in one cell of its face, in Ir₂, P at 1.4 Å, Ir₂ at 2.8 Å"], "other_endings": [], "bonding": "shortest distance across 1.73 Å (Ir–H, the film's atom first); contacts within 1.17 times their covalent radii and 0.7 Å of both atoms' shortest: Ir–H 4.2 per nm² at 1.73 Å, Ir–Hf 21.0 per nm² at 2.62–2.94 Å", "structure": {"cell_A": [[-4.681, 2.926, 0.0], [-6.912, -5.851, 0.0], [0.0, 0.0, 38.4]], "symbols": "H Hf H H Hf H H Hf H H Hf H H Hf H H Hf H H Hf H H Hf H H Hf H H Hf H H Hf H H Hf H H Hf H H Hf H H Hf H H Hf H H Hf H H Hf H H Hf H H Hf H P Ir Ir P Ir Ir P Ir Ir P Ir Ir P Ir Ir P Ir Ir P Ir Ir P Ir Ir P Ir Ir P Ir Ir P Ir Ir P Ir Ir P Ir Ir P Ir Ir P Ir Ir", "substrate_atoms": 60, "positions_from_the_learned_potential_A": [[-7.35, -1.51, 7.44], [-4.27, -3.44, 8.25], [-5.91, -2.41, 8.93], [-4.5, -3.3, 10.26], [-6.13, -2.28, 11.0], [-7.75, -1.26, 11.67], [-6.27, -2.18, 13.03], [-7.87, -1.18, 13.69], [-4.79, -3.09, 14.34], [-7.86, -1.22, 15.68], [-8.11, -3.05, 16.58], [-6.35, -2.26, 17.06], [-4.09, -1.51, 7.44], [-5.69, -0.52, 8.25], [-7.34, 0.51, 8.93], [-5.92, -0.37, 10.26], [-2.87, -2.28, 11.0], [-4.5, -1.26, 11.67], [-3.04, -2.17, 13.04], [-4.67, -1.12, 13.71], [-6.26, -0.13, 14.49], [-4.76, -1.16, 15.73], [-4.75, -3.11, 16.38], [-3.13, -2.04, 16.4], [-5.52, 1.42, 7.44], [-2.44, -0.52, 8.25], [-4.08, 0.51, 8.93], [-2.67, -0.37, 10.26], [-4.3, 0.65, 11.0], [-5.92, 1.66, 11.67], [-4.46, 0.77, 13.04], [-1.43, -1.15, 13.71], [-3.02, -0.15, 14.49], [-1.43, -1.03, 15.73], [-6.31, -0.25, 16.84], [-4.61, 0.82, 16.39], [-9.18, -4.44, 7.44], [-3.87, 2.41, 8.25], [-0.83, 0.51, 8.93], [-4.1, 2.56, 10.26], [-1.04, 0.65, 11.0], [-2.67, 1.66, 11.67], [-8.09, -5.11, 13.03], [-9.7, -4.1, 13.69], [-4.4, 2.74, 14.34], [-9.65, -4.07, 15.68], [-2.92, -0.05, 16.82], [-8.05, -4.98, 17.06], [-5.92, -4.44, 7.44], [-7.52, -3.44, 8.25], [-9.17, -2.41, 8.93], [-7.75, -3.3, 10.26], [-9.38, -2.28, 11.0], [-6.32, -4.19, 11.67], [-9.51, -2.18, 13.03], [-6.47, -4.09, 13.69], [-8.05, -3.09, 14.43], [-6.51, -4.05, 15.69], [-11.26, -3.11, 16.38], [-9.71, -2.05, 16.87], [-4.93, 1.75, 30.96], [-2.18, -1.66, 29.76], [-7.56, -5.07, 29.76], [-5.63, -4.58, 28.37], [-7.57, -5.07, 27.01], [-9.91, -3.61, 27.01], [-4.93, 1.76, 25.65], [-9.91, -3.61, 24.27], [-7.57, -5.07, 24.27], [-5.64, -4.58, 22.88], [-7.56, -5.06, 21.5], [-2.18, -1.67, 21.58], [-4.91, 1.75, 20.17], [-9.95, -3.69, 18.72], [-7.62, -5.07, 18.75], [-4.11, -2.15, 30.96], [-6.04, -2.63, 29.76], [-4.52, -0.19, 29.76], [-2.59, 0.29, 28.37], [-4.52, -0.19, 27.01], [-2.18, -1.66, 27.01], [-4.11, -2.14, 25.65], [-2.18, -1.66, 24.27], [-4.52, -0.19, 24.27], [-2.57, 0.31, 22.9], [-4.51, -0.19, 21.58], [-6.05, -2.63, 21.5], [-4.1, -2.15, 20.18], [-2.14, -1.62, 18.86], [-4.54, -0.25, 18.86], [-7.97, -3.12, 30.96], [-9.9, -3.61, 29.76], [-8.38, -1.17, 29.76], [-6.45, -0.68, 28.37], [-8.38, -1.17, 27.01], [-6.04, -2.63, 27.01], [-7.98, -3.12, 25.65], [-6.04, -2.63, 24.27], [-8.38, -1.17, 24.27], [-6.46, -0.7, 22.9], [-8.39, -1.18, 21.51], [-9.9, -3.6, 21.51], [-8.02, -3.09, 20.08], [-6.07, -2.6, 18.75], [-8.34, -1.1, 18.72]], "relaxed_positions_A": [[-7.35, -1.51, 7.44], [-4.27, -3.44, 8.25], [-5.91, -2.41, 8.93], [-4.5, -3.3, 10.26], [-6.13, -2.28, 11.0], [-7.75, -1.26, 11.67], [-6.29, -2.16, 13.03], [-7.91, -1.14, 13.73], [-4.84, -3.07, 14.37], [-7.87, -1.19, 15.72], [-8.17, -3.02, 16.63], [-6.4, -2.2, 17.06], [-4.09, -1.51, 7.44], [-5.69, -0.52, 8.25], [-7.34, 0.51, 8.93], [-5.92, -0.37, 10.26], [-2.87, -2.28, 11.0], [-4.5, -1.26, 11.67], [-3.07, -2.17, 13.05], [-4.7, -1.11, 13.73], [-6.28, -0.11, 14.5], [-4.76, -1.11, 15.76], [-4.78, -3.07, 16.42], [-3.2, -2.01, 16.49], [-5.52, 1.42, 7.44], [-2.44, -0.52, 8.25], [-4.08, 0.51, 8.93], [-2.67, -0.37, 10.26], [-4.3, 0.65, 11.0], [-5.92, 1.66, 11.67], [-4.48, 0.78, 13.05], [-1.46, -1.13, 13.73], [-3.05, -0.15, 14.5], [-1.48, -1.07, 15.76], [-6.34, -0.18, 16.79], [-4.67, 0.85, 16.5], [-9.18, -4.44, 7.44], [-3.87, 2.41, 8.25], [-0.83, 0.51, 8.93], [-4.1, 2.56, 10.26], [-1.04, 0.65, 11.0], [-2.67, 1.66, 11.67], [-8.12, -5.1, 13.03], [-9.75, -4.08, 13.73], [-4.44, 2.78, 14.37], [-9.68, -4.09, 15.72], [-3.01, -0.05, 16.79], [-8.13, -4.97, 17.05], [-5.92, -4.44, 7.44], [-7.52, -3.44, 8.25], [-9.17, -2.41, 8.93], [-7.75, -3.3, 10.26], [-9.38, -2.28, 11.0], [-6.32, -4.19, 11.67], [-9.54, -2.17, 13.03], [-6.51, -4.07, 13.7], [-8.09, -3.08, 14.47], [-6.56, -4.03, 15.7], [-11.32, -3.13, 16.42], [-9.75, -2.03, 16.67], [-4.91, 1.73, 30.97], [-2.16, -1.68, 29.77], [-7.55, -5.09, 29.77], [-5.62, -4.6, 28.38], [-7.55, -5.09, 27.02], [-9.89, -3.63, 27.02], [-4.92, 1.73, 25.66], [-9.9, -3.63, 24.28], [-7.56, -5.09, 24.28], [-5.64, -4.59, 22.89], [-7.55, -5.08, 21.47], [-2.18, -1.7, 21.59], [-4.92, 1.72, 20.2], [-10.01, -3.71, 18.74], [-7.67, -5.05, 18.72], [-4.1, -2.17, 30.97], [-6.03, -2.66, 29.77], [-4.5, -0.22, 29.77], [-2.57, 0.27, 28.38], [-4.51, -0.22, 27.02], [-2.17, -1.68, 27.02], [-4.1, -2.17, 25.66], [-2.17, -1.68, 24.28], [-4.51, -0.22, 24.28], [-2.55, 0.29, 22.9], [-4.5, -0.19, 21.59], [-6.04, -2.65, 21.47], [-4.09, -2.15, 20.21], [-2.12, -1.58, 18.87], [-4.58, -0.31, 18.87], [-7.96, -3.14, 30.97], [-9.89, -3.63, 29.77], [-8.37, -1.19, 29.77], [-6.44, -0.7, 28.38], [-8.37, -1.19, 27.02], [-6.03, -2.65, 27.02], [-7.96, -3.14, 25.66], [-6.03, -2.65, 24.28], [-8.37, -1.19, 24.28], [-6.45, -0.73, 22.9], [-8.39, -1.2, 21.53], [-9.89, -3.61, 21.53], [-8.05, -3.09, 20.07], [-6.12, -2.57, 18.73], [-8.36, -1.05, 18.74]], "largest_force_eV_per_A": 0.034}, "notes_on_the_results": {"warnings": ["The joined cell is the search's own, and wasn't started again from the lower bare film, so it may not be the lowest. A lower one would have a higher work, and could have another line-up and dipole.", "The comparison with measurements had each search's own bare slabs and joined cell, so it doesn't test a work that is found this way."], "why_null": "Values of bare_work_function_eV and contact_potential_eV that aren't known to be sound are left out."}, "run_times": ["structure search with the learned potential PET-MAD and D3 (105 atoms): 195 s on 16 vCPUs (AMD EPYC).", "r²SCAN+rVV10 relaxation of a slab in our DFT code, 3 runs (45 to 105 atoms): 63 to 366 s each on 16 vCPUs (AMD EPYC).", "r²SCAN+rVV10 single point of a slab in our DFT code, 3 runs (45 to 105 atoms): 34 to 137 s each on 16 vCPUs (AMD EPYC).", "r²SCAN+rVV10 relaxation of the film that starts from the table's slab in our DFT code (45 atoms): 120 s on 16 vCPUs (Intel Xeon).", "r²SCAN+rVV10 single point of the film that starts from the table's slab in our DFT code (45 atoms): 55 s on 16 vCPUs (Intel Xeon)."]}